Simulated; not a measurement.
{"formula": "C11H13F3O7", "space_group": "P2_1", "property": "effective masses", "method": {"name": "r²SCAN+rVV10 without spin–orbit coupling or phonons, as the bare bands' conductivity masses, averaged over each edge's carriers at 300 K", "program": "The DFT code and BoltzTraP2 26.3.1"}, "notes": ["A carrier's mass is the harmonic mean over directions.", "The distance to the next band is the least at one k-point, among the states within 0.1 eV of the edge.", "A density-of-states mass gives the effective density of states at 300 K, and can lie under the conductivity mass where a band isn't parabolic.", "Values are capped at 50 mₑ. A heavier mass is only rough, and the interpolation's noise can make it far too light.", "Coordinates of k are in the reciprocal axes of the conventional cell.", "The remaining notes are on the crystal's structure and ground state.", "In a crystal of molecules, the gap in r²SCAN+rVV10 was typically 35 to 45% narrower than by G₀W₀ in our tests."], "structure": {"cell": {"a": 5.483, "b": 13.574, "c": 8.95, "beta": 103.07}, "sites": [["C", "2a", -0.0011, 0, 0.4456], ["C", "2a", -0.0105, 0.1728, 0.4332], ["C", "2a", 0.0274, 0.9903, 0.2815], ["C", "2a", 0.0251, 0.1762, 0.2694], ["C", "2a", 0.0935, 0.8285, 0.1954], ["C", "2a", 0.089, 0.339, 0.1856], ["C", "2a", 0.1474, 0.0818, 0.2319], ["C", "2a", 0.2526, 0.0864, 0.8403], ["C", "2a", 0.2926, 0.7542, 0.1933], ["C", "2a", 0.2903, 0.4122, 0.1827], ["C", "2a", 0.323, 0.0791, 0.0103], ["H", "2a", 0.1584, 0.6865, 0.8072], ["H", "2a", 0.2072, 0.1634, 0.8122], ["H", "2a", 0.1566, 0.4771, 0.7928], ["H", "2a", 0.1782, 0.9953, 0.5295], ["H", "2a", 0.2196, 0.6961, 0.1117], ["H", "2a", 0.0887, 0.0417, 0.7929], ["H", "2a", 0.221, 0.4689, 0.0978], ["H", "2a", 0.3475, 0.0831, 0.2855], ["H", "2a", 0.3434, 0.4453, 0.2969], ["H", "2a", 0.3542, 0.7233, 0.3084], ["H", "2a", 0.4544, 0.7893, 0.1641], ["H", "2a", 0.4099, 0.0651, 0.7925], ["H", "2a", 0.4552, 0.3766, 0.1588], ["O", "2a", 0.1333, 0.8506, 0.8624], ["O", "2a", 0.128, 0.5887, 0.5346], ["O", "2a", 0.127, 0.3202, 0.8626], ["O", "2a", 0.1153, 0.0781, 0.0687], ["O", "2a", 0.1927, 0.91, 0.2745], ["O", "2a", 0.1904, 0.2546, 0.2548], ["O", "2a", 0.4665, 0.5779, 0.9112], ["F", "2a", 0.1515, 0.7485, 0.5389], ["F", "2a", 0.1521, 0.427, 0.5229], ["F", "2a", 0.2176, 0.1817, 0.5336]], "relaxed_in": "r²SCAN+rVV10", "starting_structure": "a measured one from the Crystallography Open Database"}, "values": {"electron_mass_mₑ": 3.5, "electron_masses_by_direction_mₑ": {"normal to the bc plane": 2.7, "along b": 2.8, "along c": 7.6}, "electron_density_of_states_mass_mₑ": 3.1, "effective_density_of_conduction_states_at_300_K_per_cm3": 1.4e+20, "conduction_bottom_at": "zone-boundary point k = (0.5, 0, 0)", "distance_to_the_next_conduction_band_eV": 0.0, "hole_mass_mₑ": 17, "hole_masses_by_direction_mₑ": {"along b": 11, "along a": 12, "normal to the ab plane": "over 50"}, "hole_density_of_states_mass_mₑ": 11, "effective_density_of_valence_states_at_300_K_per_cm3": 9.3e+20, "valence_top_at": "zone-boundary point k = (0, 0, 0.5)", "distance_to_the_next_valence_band_eV": 0.0}, "ground_state": {"method": "r²SCAN+rVV10", "program": "dft", "energy_above_hull_meV_per_atom": 235, "magnetic_order": "none"}, "notes_on_the_results": {"notes": ["Holes, whose edge lies at the zone-boundary point k = (0, 0, 0.5): 10.6 mₑ along b, 12.2 along a and 350 normal to the ab plane, with a harmonic mean of 16.7. Their density-of-states mass, with all bands and valleys, is 11.2 mₑ. At the edge's own wavevector, the next band lies 0.09 eV lower. Among the states within 0.1 eV of the edge, that vertical distance falls to zero.", "The interpolation failed our checks on a uniform k-mesh of 105 points, so these masses are from one of 240, with any finer points near the band edges.", "The remaining notes are on the crystal's structure and ground state.", "Its volume ends 7% smaller than in the measured structure from which it began. The calculation leaves out thermal and zero-point expansion."], "on_the_method": {"known_error": "We have no test on crystals of molecules or on bands as narrow as its electrons' and holes', whose masses depend strongly on the functional, and whose real carriers often hop as small polarons."}}, "run_times": {"this_property": ["r²SCAN+rVV10 single point with band energies, 12 runs (68 atoms, 16 k-points): from 24 s (bands at 1 k-point) to 5.4 min (bands at 320 k-points) on 16 vCPUs (Intel Xeon), summing to 36 min.", "BoltzTraP2, band interpolation and Boltzmann transport (68 atoms, 10 bands, 328 irreducible k-points): 5 s on 4 vCPUs (Intel Xeon).", "BoltzTraP2, band interpolation and Boltzmann transport (68 atoms, 10 bands, 1,045 irreducible k-points): 38 s on 32 vCPUs (AMD EPYC).", "Together these used 9.9 vCPU-hours."]}}